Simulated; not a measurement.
{"formula": "CuSbSe3", "space_group": "Cmc2_1", "property": "orbital make-up of the electronic states", "method": {"name": "r²SCAN+rVV10, with Löwdin's projections of the states", "program": "our DFT code", "known_error": "In our tests on 61 crystals, our DFT code and VASP agreed within 0.05 eV on a centre and 1 point on a share nine times in ten, but another choice of orbitals often changes a share by 10 to 60% of itself, and typically moves a centre by 0.1 eV, or by 0.3 for an early metal's d and 0.7 for a metal's p."}, "notes": ["Our DFT code projects the states on free atoms' orbitals, made orthogonal by Löwdin's method, and our own script averages over energy, so counts and shares are approximate.", "A shell's centre is the mean energy of the middle 80% of its filled states, over all its element's atoms, and its marks are the means around their 10% and 90% points. Its count includes its share of the bonds, so a formally empty shell has one too.", "Energies are from the Fermi level, and states are counted down to −12 eV, or −17 for Sb 5s, Sb 5p and Se 4p. A shell may have gaps between its marks, so its centre is a mean and needn't be a level. Weight in a distant band can pull a mark far out, and the centre too.", "Densities of states are of both spins, and are converged to about 5%, except beside narrow peaks and in dips. Those at the Fermi level are averaged over about 0.1 eV, so beside a steep edge they take in its tail.", "The rest of the states lies in shells that aren't named, such as most elements' outer s, or in no orbital, as between the atoms. Most metals' empty p shells aren't projected on, so their neighbours' counts and shares take in part of that weight.", "These states are calculated without spin–orbit coupling, which would split Sb 5p and Se 4p."], "values": {"filled_shells": {"Cu 3d": {"electrons_per_atom": 9.6, "centre_eV": -2.6, "lower_mark_eV": -3.8, "upper_mark_eV": -1.1}, "Sb 5s": {"electrons_per_atom": 1.7, "centre_eV": -9.44, "lower_mark_eV": -14.3, "upper_mark_eV": -3.1}, "Sb 5p": {"electrons_per_atom": 2.5, "centre_eV": null, "lower_mark_eV": null, "upper_mark_eV": -1.9}, "Se 4p": {"electrons_per_atom": 4.5, "centre_eV": -2.96, "lower_mark_eV": -5.7, "upper_mark_eV": -0.6}}, "states_at_the_fermi_level_per_eV_per_atom": 0.71, "mean_states_per_eV_per_atom_in_ranges_from_the_fermi_level": {"−1.5 to 0 eV": 0.73, "−0.3 to 0 eV": 0.66, "0 to 0.3 eV": 0.59, "0 to 1.5 eV": 0.27}, "shares_at_the_fermi_level_percent": {"Se 4p": 68, "Cu 3d": 20, "Sb 5s": 5, "Sb 5p": 3, "the rest": 4}, "states_at_the_fermi_level_per_eV_per_atom_of_its_element": {"Cu 3d": 0.73, "Sb 5s": 0.17, "Sb 5p": 0.12, "Se 4p": 0.8}}, "structure": {"cell": {"a": 3.944, "b": 19.008, "c": 6.406}, "sites": [["Cu", "4a", 0, 0.1211, 0], ["Sb", "4a", 0, 0.3461, 0.0398], ["Se", "4a", 0, 0.0818, 0.3448], ["Se", "4a", 0, 0.2237, 0.7892], ["Se", "4a", 0, 0.4332, 0.3574]], "relaxed_in": "r²SCAN+rVV10", "starting_structure": "a calculated one from the Alexandria database"}, "ground_state": {"method": "r²SCAN+rVV10", "program": "our DFT code", "energy_above_hull_meV_per_atom": 107, "magnetic_order": "none"}, "notes_on_the_results": {"notes": ["Part of Sb 5p lies far down, among the s bands, which pull its lower mark down to −13.2 eV, and can pull its centre too, which comes out at −5.13 eV, so neither is given as a value.", "Within 1.5 eV of the Fermi level the density of states, per eV and atom and averaged over about 0.1 eV, is highest (1.13) at −1.35 eV. Unaveraged, it is under 0.002, as in a gap or a very light band, from about +0.98 to +1.68 eV."]}, "run_times": {"this_property": ["Our DFT code, r²SCAN+rVV10 single point with density of states (10 atoms, 486 k-points, 2,890-point k-mesh for the density of states): 1.9 min on 16 vCPUs (AMD EPYC)."]}}